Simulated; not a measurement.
{"formula": "Co2B", "space_group": "Pnma", "property": "Bader charges", "method": {"name": "r²SCAN, with Bader's analysis of the density", "program": "our DFT code", "known_error": "In our tests on over 100 crystals, our DFT code's and VASP's mean charges of an element differed by 0.01 e in the median, and by about 0.3 e at most, in perchlorates, where our DFT code's match a calculation with all the electrons."}, "notes": ["Sites are numbered by element in the order of the structure's list, and are given only where an element's atoms differ by 0.05 e or more.", "A Bader charge is not an oxidation state: in a salt it's usually smaller, and in an alloy it also counts how the atoms share the space.", "Our own script averages the atoms' charges, and gives any maximum of the density on a bond between two like atoms of a non-metal or metalloid to those atoms.", "Electrons between the atoms, as in an electride, count as an atom's unless the density has a maximum there.", "The remaining notes are on the crystal's structure and ground state.", "r²SCAN puts the magnetic metals Cr, Fe and Co too low in energy beside many of their compounds, so one that has been made can seem unstable, most of all where that element is among its competing phases.", "r²SCAN can give a metal moments that are too large, or that the real one lacks, and can choose the wrong order."], "caution": "The crystal's structure or ground state is in some doubt; see the notes after the results.", "structure": {"cell": {"a": 5.15, "b": 3.302, "c": 6.127}, "sites": [["Co", "4c", 0.02, 0.25, 0.1723], ["Co", "4c", 0.1489, 0.25, 0.5659], ["B", "4c", 0.2534, 0.25, 0.8847]], "relaxed_in": "r²SCAN", "starting_structure": "a calculated one from the Alexandria database"}, "values": {"mean_charges_e": {"Co": 0.18, "B": -0.35}, "charges_of_unlike_sites_e": {"Co1": 0.34, "Co2": 0.01}, "mean_basin_volumes_Å3": {"Co": 9.3, "B": 7.4}}, "ground_state": {"method": "r²SCAN", "program": "our DFT code", "energy_above_hull_meV_per_atom": 104, "magnetic_order": "ferromagnetic"}, "notes_on_the_results": {"notes": ["The remaining notes are on the crystal's structure and ground state.", "Another structure of this formula, a measured one (COD 1511063) in space group I4/mcm, lies 95 meV per atom below the crystal."]}, "run_times": {"this_property": ["Our DFT code, r²SCAN single point with Bader charges (12 atoms, 840 k-points, spin-polarised): 47 s on 16 vCPUs (AMD EPYC)."]}}